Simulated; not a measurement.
{"formula": "CaFe2CmO6", "space_group": "P-1", "property": "relaxed structure and formation energy", "method": {"name": "r²SCAN+U (U = 2.5 eV on Fe)", "program": "dft", "known_error": "On oxides and halides with a U in our tests, it missed measured formation enthalpies by 0.03 eV per atom and volumes by 1% on average."}, "notes": ["DFT took every step of the relaxation. No distortion of lower symmetry was looked for, except any that an order of spins or orbitals brings, so the crystal may be unstable against one.", "The values with spin–orbit coupling rest on a further run, with no atom moved and the spins started along c. All the others leave it out. With Pa to Cm we haven't tested the coupling's effect on the formation energy against measurement, and it can differ much between functionals and between programs.", "The hull is built from a list of measured and predicted phases of these elements, in the same method. Most of those were relaxed by a learned potential and then loosely by DFT, which in a few left the potential's cell as it was.", "The energies of the metals with a U, and of O₂, F₂ and Cl₂, each have a shift that is fitted to measured formation enthalpies.", "The density takes Cm's mass number as 247.", "A label such as Fe1 counts that element's sites, in the structure's order.", "Nearly all the compounds of Cm from which the hull is built are copies of like elements' compounds, so a missing competing phase is likelier than usual.", "Curium has no stable isotope, so this crystal is radioactive.", "Its gap is called direct or indirect in the zone of the magnetic cell, which is twice as large as the crystal's primitive cell and folds its bands.", "Its band edges weren't searched for again with spin–orbit coupling, so its gap with that may be too wide. Its two gaps alone don't show whether spin–orbit coupling has inverted the bands.", "In our tests on oxides, the gap in r²SCAN with a U missed measured ones by 0.5 eV on average, and was about as often too wide as too narrow.", "r²SCAN+U can choose the wrong magnetic order, or give one to a crystal that really has none."], "caution": "Some of these results are doubtful; see the notes after them.", "values": {"formation_energy_eV_per_atom": -2.472, "energy_above_hull_meV_per_atom": 2, "band_gap_eV": 0.09, "gap_is_direct": false, "least_direct_gap_eV": 0.26, "density_g_per_cm3": 7.25, "volume_Å3_per_atom": 11.33, "magnetic_order": "antiferromagnetic", "kind_of_order_is_decided_in_this_method": true, "net_moment_μB_per_formula_unit": 0.0, "formation_energy_with_spin_orbit_eV_per_atom": -2.466, "band_gap_with_spin_orbit_eV": 0.05, "dimensions_of_bonding": 3, "is_polar": false, "nearest_neighbours_Å": {"Fe–O": 1.91, "Ca–O": 2.34, "Cm–O": 2.35}, "neighbours": {"Ca": "8 O at 2.34 to 2.76 Å [1 more O at 3.11 Å]", "Fe1 and Fe2": "6 O at 1.91 to 2.06 Å [FeO₆ octahedron]", "Fe3": "6 O (4 at 1.91 and 2 at 2.07 Å) [FeO₆ octahedron]", "Fe4": "6 O (2 at 1.97 and 4 at 2.00 Å) [FeO₆ octahedron]", "Cm": "8 O at 2.35 to 2.63 Å [2 more O at 3.12 to 3.21 Å]", "O1 and O6": "2 Fe at 1.91 to 2.00 Å (152° apart), 1 Cm at 2.35 to 2.42 Å and 1 Ca at 2.34 to 2.43 Å", "O2 and O3": "2 Fe at 1.91 to 2.02 Å (152° apart), 2 Ca (1 at 2.38 and 1 at 2.71 to 2.76 Å) and 1 Cm at 2.53 Å", "O4 and O5": "2 Fe at 1.96 to 2.07 Å (153 to 154° apart), 2 Cm at 2.35 to 2.63 Å and 1 Ca at 2.55 to 2.56 Å"}, "shortest_distances_of_other_pairs_Å": {"Fe–Cm": 3.11, "Ca–Fe": 3.11, "Ca–Cm": 3.73, "Fe–Fe": 3.8, "Ca–Ca": 3.83, "Cm–Cm": 3.83}, "lowest_mixture_of_other_formulas": [{"formula": "CaFeO3", "space_group": "Pnma", "share_of_atoms": 0.5, "formation_energy_eV_per_atom": -2.231, "structure_is_from": "the Materials Project"}, {"formula": "FeCmO3", "space_group": "Pnma", "share_of_atoms": 0.5, "formation_energy_eV_per_atom": -2.718, "structure_is_by_analogy": true}], "energy_above_that_mixture_meV_per_atom": 2}, "structure": {"cell": {"a": 5.4, "b": 5.529, "c": 7.591, "alpha": 89.49, "beta": 90.24, "gamma": 91.6}, "sites": [["Ca", "2i", 0.0151, 0.55, 0.2491], ["Fe", "1a", 0, 0, 0], ["Fe", "1b", 0, 0, 0.5], ["Fe", "1e", 0.5, 0.5, 0], ["Fe", "1h", 0.5, 0.5, 0.5], ["Cm", "2i", 0.49, 0.0521, 0.2502], ["O", "2i", 0.0838, 0.0249, 0.7446], ["O", "2i", 0.2069, 0.2807, 0.4504], ["O", "2i", 0.2177, 0.2954, 0.0466], ["O", "2i", 0.2899, 0.8026, 0.0406], ["O", "2i", 0.3009, 0.7875, 0.4587], ["O", "2i", 0.4147, 0.5178, 0.7558]], "relaxed_in": "r²SCAN+U (U = 2.5 eV on Fe)", "before_relaxation": {"source": "a guess, made by putting other elements into another crystal's structure, with its cell estimated from like compounds, by learned potentials and a fit to DFT's volumes", "space_group": "P-1", "cell": {"a": 5.377, "b": 5.481, "c": 7.634, "alpha": 89.73, "beta": 89.97, "gamma": 89.93}, "sites": [["Ca", "2i", 0.0148, 0.5507, 0.257], ["Fe", "1a", 0, 0, 0], ["Fe", "1b", 0, 0, 0.5], ["Fe", "1e", 0.5, 0.5, 0], ["Fe", "1h", 0.5, 0.5, 0.5], ["Cm", "2i", 0.4897, 0.0534, 0.2533], ["O", "2i", 0.0806, 0.0248, 0.7644], ["O", "2i", 0.2095, 0.2905, 0.4554], ["O", "2i", 0.2285, 0.3083, 0.0555], ["O", "2i", 0.2833, 0.8169, 0.0407], ["O", "2i", 0.2983, 0.7986, 0.4642], ["O", "2i", 0.4098, 0.5118, 0.7641]]}}, "notes_on_the_results": {"notes": ["Through its 8 O, Ca shares faces with 2 Fe, edges with 2 Ca, 4 Fe and 2 Cm, and corners with 2 Fe and 6 Cm. Through their 6 O, Fe1 and Fe2 each share faces with 2 Ca, edges with 4 Cm, and corners with 2 Ca and 6 Fe (Fe–O–Fe 152 to 154°). Through their 6 O, Fe3 and Fe4 each share faces with 2 Cm, edges with 4 Ca, and corners with 6 Fe (Fe–O–Fe 152 to 154°) and 2 Cm. Through its 8 O, Cm shares faces with 2 Fe, edges with 2 Ca, 4 Fe and 2 Cm, and corners with 6 Ca and 2 Fe.", "The formation energy is relative to fcc Ca, Fe's fitted energy, antiferromagnetic distorted double hcp Cm and O₂'s fitted energy.", "Another structure of this formula, one built by analogy with a form of CaHoFe₂O₆, in space group Pmn2_1, lies 3 meV per atom above the crystal, which counts as a tie, and has nearly the same volume.", "The relaxed crystal is itself among the listed phases, one built by analogy with a form of CaNdFe₂O₆.", "Occupations of the d shells' natural orbitals, out of 1 for each spin, with U = 2.5 eV on Fe: Fe1, majority 1.00 × 3, 0.96, 0.95 and minority 0.30, 0.24, 0.13, 0.12, 0.10; Fe2, majority 1.00 × 3, 0.98, 0.82 and minority 0.31, 0.30, 0.14, 0.13, 0.12; Fe3, majority 1.00 × 2, 0.99, 0.98, 0.80 and minority 0.32, 0.29, 0.16, 0.13, 0.12; Fe4, majority 1.00 × 3, 0.96, 0.95 and minority 0.30, 0.25, 0.13, 0.11 × 2.", "The electrons with a U may settle in several states, and this is the lowest that a search found in this cell."]}, "run_times": {"relaxation_and_ground_state": ["r²SCAN+U single point, 50 runs (spin-polarised): from 10 s (40 atoms, 16 k-points, light settings) to 9.4 min (20 atoms, 392 k-points) on 16 vCPUs, summing to 69 min.", "r²SCAN+U single point (20 atoms, 36 k-points, spin-polarised): 2.5 min on 4 vCPUs (Intel Xeon).", "r²SCAN+U search for the lowest filling of the orbitals, 2 runs (20 atoms, 12 k-points, spin-polarised, light settings): 81 s to 2.3 min each on 4 vCPUs (Intel Xeon).", "r²SCAN+U search for the lowest filling of the orbitals (40 atoms, 8 k-points, spin-polarised, light settings): 16 s on 16 vCPUs (Intel Xeon).", "r²SCAN+U relaxation, 16 runs (spin-polarised): from 2.6 min (40 atoms, 90 k-points, 2 steps) to 25 min (40 atoms, 90 k-points, 15 steps) on 16 vCPUs, summing to 2.6 h.", "r²SCAN+U single point with band energies, 4 runs (40 atoms, spin-polarised): from 31 s (36 k-points, bands at 14 k-points) to 2.5 min (90 k-points, bands at 15 k-points) on 16 vCPUs, summing to 6.1 min.", "r²SCAN+U+SOC single point with band energies (40 atoms, 36 k-points, bands at 14 k-points): 23 min on 16 vCPUs (Intel Xeon).", "Together these used 69 vCPU-hours."]}}